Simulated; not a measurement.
{"material": "amorphous As₁₄Te₇₄Se₁₂", "nominal_atomic_percent": {"As": 14.0, "Se": 12.0, "Te": 74.0}, "how_its_cells_were_made": "A learned potential (a NEP) cooled 6 melts of about 100 atoms (starting temperature 1200 K) at 0.7 K/ps, under 0.3 GPa, and another, PET-MAD, annealed them. VASP, in r²SCAN+rVV10 without spin, then relaxed each glass's atoms and volume at 0 K. The melts were cooled under a load, which was chosen to bring six trial glasses near their measured densities. So fast a quench leaves more disorder than a real glass has, and the composition may really crystallise or unmix.", "cell": "Number 2 of 6. One cell's values scatter about the glass's.", "atoms_in_the_cell": {"As": 14, "Se": 12, "Te": 74}, "structure": {"method": "A learned potential's quench, last relaxed in r²SCAN+rVV10 by our DFT code.", "cubic_cell_side_angstrom": 15.235, "positions_angstrom": {"As": [[0.59, 14.64, 7.87], [5.62, 0.04, 2.06], [2.61, 10.26, 13.01], [3.17, 3.18, 11.99], [10.83, 8.93, 1.84], [9.91, 4.77, 5.21], [9.37, 2.96, 14.21], [6.43, 5.13, 14.44], [13.33, 5.3, 6.0], [13.08, 12.57, 0.99], [7.07, 2.67, 4.01], [0.75, 5.59, 2.24], [12.54, 13.58, 9.83], [0.67, 7.49, 7.71]], "Se": [[13.34, 12.8, 13.81], [13.56, 7.21, 7.53], [11.3, 4.65, 7.14], [8.48, 4.96, 13.14], [1.34, 5.68, 4.58], [8.94, 3.52, 1.25], [2.11, 12.46, 12.13], [0.42, 9.75, 13.84], [1.74, 7.68, 1.65], [10.32, 12.65, 6.56], [11.53, 9.92, 15.03], [14.75, 3.65, 7.05]], "Te": [[11.93, 3.55, 13.84], [1.88, 1.82, 0.31], [2.53, 13.27, 14.62], [5.82, 6.1, 8.56], [5.8, 10.18, 9.12], [8.26, 8.62, 0.8], [13.42, 6.3, 2.17], [13.15, 3.33, 1.44], [13.76, 4.0, 10.31], [12.04, 2.45, 3.79], [4.23, 4.47, 1.73], [0.21, 15.2, 14.22], [0.18, 15.1, 5.28], [10.15, 12.52, 9.92], [14.0, 9.13, 2.28], [4.92, 5.76, 12.39], [1.36, 9.18, 5.77], [5.25, 2.79, 14.88], [4.57, 3.31, 4.39], [13.19, 12.1, 7.75], [6.99, 12.07, 5.59], [7.62, 14.9, 0.34], [10.58, 13.18, 1.47], [2.82, 8.87, 10.81], [0.83, 3.12, 4.91], [7.15, 3.47, 10.47], [2.99, 0.1, 7.06], [14.19, 10.17, 4.84], [15.03, 1.08, 9.75], [8.83, 7.5, 9.16], [12.74, 15.02, 4.39], [8.24, 9.92, 7.8], [11.71, 9.65, 11.39], [2.99, 6.63, 14.76], [8.09, 3.24, 6.34], [4.26, 11.56, 5.76], [0.63, 11.84, 8.66], [4.71, 12.83, 1.98], [11.94, 14.85, 13.15], [5.68, 8.57, 12.44], [9.63, 2.06, 10.08], [4.58, 9.42, 3.11], [12.32, 0.71, 8.63], [1.18, 3.73, 13.68], [1.95, 4.56, 10.05], [8.97, 10.74, 14.3], [7.91, 15.02, 8.88], [5.92, 1.75, 8.55], [9.91, 15.1, 6.74], [5.06, 8.56, 15.22], [9.55, 13.69, 12.45], [10.86, 8.58, 5.34], [6.29, 13.02, 11.38], [10.47, 11.01, 3.5], [4.21, 13.04, 8.12], [5.34, 0.11, 12.76], [2.83, 0.56, 11.52], [3.71, 4.29, 7.95], [11.1, 4.42, 11.14], [6.0, 11.4, 13.62], [2.14, 13.81, 2.43], [1.08, 11.22, 0.69], [9.6, 1.0, 1.75], [8.56, 7.09, 5.65], [0.18, 9.23, 9.76], [7.25, 6.18, 3.23], [4.77, 8.36, 7.2], [9.08, 8.95, 11.71], [14.65, 6.41, 11.56], [14.3, 14.93, 1.53], [4.67, 6.67, 4.12], [12.73, 7.69, 13.11], [7.28, 10.29, 3.25], [6.73, 0.02, 4.43]]}}, "density": {"method": "The volume that VASP's r²SCAN+rVV10 gave after the learned potential's quench.", "known_error": "It was about 4% under the measured density in 32 chalcogenide glasses and films.", "g_per_cm3": 5.37}, "thermal_conductivity": {"method": "Calculated by the harmonic theory of Allen and Feldman, in r²SCAN+rVV10 without spin, by our plane-wave PAW DFT code. That relaxed the cell's atoms again at its volume, to 0.003 eV/Å, and found its force constants by perturbation theory, at 300 eV and Γ. They were interpolated to 4×4×4 wavevectors. The long-ranged forces of the Born charges are left out in this cell, and the levels there are smeared by 0.05 eV. A mode's diffusivity sums its couplings to the others by the heat flux, and we gave that sum's delta function a Gaussian's standard deviation of 0.27 meV, which is four spacings of the lower half of the modes. The modes have Bose–Einstein statistics, and the structure is frozen at every temperature. Anharmonicity, the long free paths of sound waves, any electrons' heat and a film's interfaces are left out.", "known_error": "It usually reads low, and it failed its check on changes. For about 35 chalcogenide glasses and films at room temperature, it gave a median of about 0.75 of the measured value, and 0.6 to 1.15 for eight in ten. Most bulk selenides read about 0.7, as did Ge₂Sb₂Te₅, the best-measured film, while one laboratory's films and two Te-rich glasses mostly read high. It followed the changes among bulk Ge–Ga–Se glasses, but among like tellurides it did worse than assuming none. Other temperatures are unchecked, and many such glasses soften or crystallise below 600 K.", "cautions": ["Some of these results are doubtful; see the notes after them."], "at_300_k_w_per_m_k": 0.145, "along_x_y_and_z_at_300_k_w_per_m_k": [0.15, 0.156, 0.128], "by_temperature_w_per_m_k": {"100 K": 0.138, "150 K": 0.142, "200 K": 0.144, "250 K": 0.144, "300 K": 0.145, "400 K": 0.145, "500 K": 0.145, "600 K": 0.146}, "notes_on_the_results": {"cautions": ["In this cell, some interpolated modes away from Γ are imaginary, and are left out.", "Its response to a field was very uneven, or off by over 10% by the program's estimate, so it was run again without the field."]}}, "run_times": ["r²SCAN+rVV10 relaxation, perturbation theory with a field and Allen–Feldman sums in our DFT code (100 atoms): 4,028 s on 16 vCPUs (AMD EPYC).", "r²SCAN+rVV10 relaxation, perturbation theory and Allen–Feldman sums in our DFT code (100 atoms): 3,070 s on 16 vCPUs (AMD EPYC)."]}